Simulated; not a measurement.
{"formula": "SrBi2Nb2O9", "space_group": "Cmc2_1", "property": "Raman spectrum", "method": {"name": "harmonic modes at Γ, from force constants, Born charges and Raman tensors by perturbation theory in r²SCAN, with Placzek's formula for a powder's areas at 532 nm and 300 K, off resonance", "program": "The DFT code, with our own scripts for the modes, their symmetries and their areas", "known_error": "In our tests on 40 insulators, half of 110 measured Raman lines were met within 1.4%, and nine in ten within 7%; the line of largest area was the one that is measured strongest in 8 of 10 crystals (whose spectra we took from memory), and no efficiency was set against a measured one."}, "notes": ["Strongest means of largest area. Widths aren't calculated, and a narrow line may stand taller.", "Only a few kinds of bond are examined in naming a mode's motion, so it may also stretch others.", "Polar modes are given at their transverse frequencies, with only the Raman area that is scattered within about 15 cm⁻¹ of those. Their longitudinal and oblique waves scatter at other frequencies, and are left out of the lines, the total and the shares.", "The vibrations are calculated without spin–orbit coupling, which can shift them with such heavy atoms."], "caution": "Some of these results are doubtful; see the notes after them.", "values": {"lines_allowed_by_symmetry": 81, "strongest_line_cm-1": 209, "strongest_line_percent_of_area": 12, "strongest_line_efficiency_1e-9_per_cm_per_sr": 490, "total_efficiency_1e-9_per_cm_per_sr": 4000, "lines": [{"frequency_cm-1": 39, "symmetry": "B1", "area_percent_of_strongest": null, "kinetic_energy_and_motion": "Bi 55%, O 32%"}, {"frequency_cm-1": 44, "symmetry": "B2", "area_percent_of_strongest": null, "kinetic_energy_and_motion": "Bi 50%, Nb 23%"}, {"frequency_cm-1": 46, "symmetry": "A2", "area_percent_of_strongest": null, "kinetic_energy_and_motion": "Bi 86%"}, {"frequency_cm-1": 50, "symmetry": "A1", "area_percent_of_strongest": null, "kinetic_energy_and_motion": "Bi 59%, Nb 18%"}, {"frequency_cm-1": 73, "symmetry": "B1", "area_percent_of_strongest": 13, "kinetic_energy_and_motion": "Bi 80%"}, {"frequency_cm-1": 76, "symmetry": "A1", "area_percent_of_strongest": 9, "kinetic_energy_and_motion": "Bi 70%"}, {"frequency_cm-1": 81, "symmetry": "A2", "area_percent_of_strongest": 9, "kinetic_energy_and_motion": "Bi 98%"}, {"frequency_cm-1": 81, "symmetry": "B2", "area_percent_of_strongest": 17, "kinetic_energy_and_motion": "Bi 86%"}, {"frequency_cm-1": 94, "symmetry": "A1", "area_percent_of_strongest": 23, "kinetic_energy_and_motion": "O 66%, Sr 19%"}, {"frequency_cm-1": 99, "symmetry": "B1", "area_percent_of_strongest": 3, "kinetic_energy_and_motion": "O 64%, Nb 29%"}, {"frequency_cm-1": 101, "symmetry": "A2", "area_percent_of_strongest": "<1", "kinetic_energy_and_motion": "Bi 61%, Nb 26%"}, {"frequency_cm-1": 108, "symmetry": "A2", "area_percent_of_strongest": "<1", "kinetic_energy_and_motion": "Nb 44%, Bi 36%"}, {"frequency_cm-1": 121, "symmetry": "A1", "area_percent_of_strongest": 17, "kinetic_energy_and_motion": "Bi 59%, O 34%"}, {"frequency_cm-1": 124, "symmetry": "B1", "area_percent_of_strongest": 5, "kinetic_energy_and_motion": "Nb 52%, O 37%"}, {"frequency_cm-1": 130, "symmetry": "B2", "area_percent_of_strongest": 8, "kinetic_energy_and_motion": "O 49%, Sr 42%"}, {"frequency_cm-1": 137, "symmetry": "A2", "area_percent_of_strongest": 2, "kinetic_energy_and_motion": "Sr 85%"}, {"frequency_cm-1": 139, "symmetry": "B2", "area_percent_of_strongest": "<1", "kinetic_energy_and_motion": "Sr 52%, O 40%"}, {"frequency_cm-1": 141, "symmetry": "B1", "area_percent_of_strongest": 16, "kinetic_energy_and_motion": "Bi 76%, O 20%"}, {"frequency_cm-1": 144, "symmetry": "A1", "area_percent_of_strongest": 3, "kinetic_energy_and_motion": "O 62%, Sr 22%"}, {"frequency_cm-1": 150, "symmetry": "A2", "area_percent_of_strongest": 6, "kinetic_energy_and_motion": "Nb 58%, O 30%"}, {"frequency_cm-1": 152, "symmetry": "A1", "area_percent_of_strongest": 5, "kinetic_energy_and_motion": "Sr 63%, O 33%"}, {"frequency_cm-1": 152, "symmetry": "B2", "area_percent_of_strongest": 1, "kinetic_energy_and_motion": "Bi 87%"}, {"frequency_cm-1": 158, "symmetry": "B1", "area_percent_of_strongest": 7, "kinetic_energy_and_motion": "O 77%"}, {"frequency_cm-1": 162, "symmetry": "B2", "area_percent_of_strongest": 3, "kinetic_energy_and_motion": "Sr 61%, O 19%, Nb 17%"}, {"frequency_cm-1": 167, "symmetry": "A1", "area_percent_of_strongest": 11, "kinetic_energy_and_motion": "Sr 45%, O 35%, Nb 18%"}, {"frequency_cm-1": 179, "symmetry": "B1", "area_percent_of_strongest": 1, "kinetic_energy_and_motion": "Sr 56%, Nb 27%, O 16%"}, {"frequency_cm-1": 180, "symmetry": "A1", "area_percent_of_strongest": 32, "kinetic_energy_and_motion": "Nb 47%, O 43%"}, {"frequency_cm-1": 202, "symmetry": "A2", "area_percent_of_strongest": 2, "kinetic_energy_and_motion": "O 72%, Nb 26%"}, {"frequency_cm-1": 207, "symmetry": "B2", "area_percent_of_strongest": 52, "kinetic_energy_and_motion": "O 74%, Nb 18%"}, {"frequency_cm-1": 209, "symmetry": "A1", "area_percent_of_strongest": 100, "kinetic_energy_and_motion": "O 63%, Bi 32%"}, {"frequency_cm-1": 224, "symmetry": "B2", "area_percent_of_strongest": 36, "kinetic_energy_and_motion": "O 63%, Nb 27%"}, {"frequency_cm-1": 224, "symmetry": "A1", "area_percent_of_strongest": 43, "kinetic_energy_and_motion": "O 75%, Nb 17%"}, {"frequency_cm-1": 228, "symmetry": "B1", "area_percent_of_strongest": 14, "kinetic_energy_and_motion": "O 86%"}, {"frequency_cm-1": 231, "symmetry": "B2", "area_percent_of_strongest": 5, "kinetic_energy_and_motion": "O 69%, Nb 28%"}, {"frequency_cm-1": 238, "symmetry": "A2", "area_percent_of_strongest": 41, "kinetic_energy_and_motion": "O 87%"}, {"frequency_cm-1": 243, "symmetry": "B2", "area_percent_of_strongest": "<1", "kinetic_energy_and_motion": "O 88%"}, {"frequency_cm-1": 248, "symmetry": "A2", "area_percent_of_strongest": "<1", "kinetic_energy_and_motion": "O 89%"}, {"frequency_cm-1": 251, "symmetry": "A1", "area_percent_of_strongest": 4, "kinetic_energy_and_motion": "O 81%"}, {"frequency_cm-1": 264, "symmetry": "B1", "area_percent_of_strongest": 3, "kinetic_energy_and_motion": "O 87%"}, {"frequency_cm-1": 267, "symmetry": "A2", "area_percent_of_strongest": 5, "kinetic_energy_and_motion": "O 96%"}, {"frequency_cm-1": 272, "symmetry": "B1", "area_percent_of_strongest": 7, "kinetic_energy_and_motion": "O 88%"}, {"frequency_cm-1": 272, "symmetry": "B2", "area_percent_of_strongest": 13, "kinetic_energy_and_motion": "O 51%, Nb 48%"}, {"frequency_cm-1": 276, "symmetry": "A1", "area_percent_of_strongest": 47, "kinetic_energy_and_motion": "O 82%, Nb 17%"}, {"frequency_cm-1": 304, "symmetry": "A2", "area_percent_of_strongest": 2, "kinetic_energy_and_motion": "O 97%"}, {"frequency_cm-1": 306, "symmetry": "A1", "area_percent_of_strongest": 14, "kinetic_energy_and_motion": "O 95%"}, {"frequency_cm-1": 309, "symmetry": "B1", "area_percent_of_strongest": 7, "kinetic_energy_and_motion": "Nb 68%, O 31%"}, {"frequency_cm-1": 309, "symmetry": "B2", "area_percent_of_strongest": 6, "kinetic_energy_and_motion": "O 93%"}, {"frequency_cm-1": 325, "symmetry": "A1", "area_percent_of_strongest": 7, "kinetic_energy_and_motion": "O 54%, Nb 42%"}, {"frequency_cm-1": 325, "symmetry": "B2", "area_percent_of_strongest": 6, "kinetic_energy_and_motion": "O 98%"}, {"frequency_cm-1": 327, "symmetry": "A2", "area_percent_of_strongest": 1, "kinetic_energy_and_motion": "Nb 70%, O 29%"}, {"frequency_cm-1": 329, "symmetry": "B1", "area_percent_of_strongest": 6, "kinetic_energy_and_motion": "O 71%, Nb 27%"}, {"frequency_cm-1": 351, "symmetry": "A1", "area_percent_of_strongest": 3, "kinetic_energy_and_motion": "O 91%"}, {"frequency_cm-1": 359, "symmetry": "B1", "area_percent_of_strongest": 4, "kinetic_energy_and_motion": "O 98%"}, {"frequency_cm-1": 362, "symmetry": "B2", "area_percent_of_strongest": "<1", "kinetic_energy_and_motion": "Nb 53%, O 44%"}, {"frequency_cm-1": 365, "symmetry": "A2", "area_percent_of_strongest": "<1", "kinetic_energy_and_motion": "O 99%"}, {"frequency_cm-1": 410, "symmetry": "A1", "area_percent_of_strongest": 9, "kinetic_energy_and_motion": "O 98%"}, {"frequency_cm-1": 419, "symmetry": "B1", "area_percent_of_strongest": "<1", "kinetic_energy_and_motion": "O 92%"}, {"frequency_cm-1": 420, "symmetry": "A2", "area_percent_of_strongest": "<1", "kinetic_energy_and_motion": "O 100%"}, {"frequency_cm-1": 426, "symmetry": "A1", "area_percent_of_strongest": 2, "kinetic_energy_and_motion": "O 89%"}, {"frequency_cm-1": 433, "symmetry": "B2", "area_percent_of_strongest": 2, "kinetic_energy_and_motion": "O 92%"}, {"frequency_cm-1": 439, "symmetry": "A2", "area_percent_of_strongest": 1, "kinetic_energy_and_motion": "O 98%"}, {"frequency_cm-1": 442, "symmetry": "B2", "area_percent_of_strongest": "<1", "kinetic_energy_and_motion": "O 98%"}, {"frequency_cm-1": 445, "symmetry": "A2", "area_percent_of_strongest": "<1", "kinetic_energy_and_motion": "O 88%; stretches Nb–O"}, {"frequency_cm-1": 449, "symmetry": "A1", "area_percent_of_strongest": 3, "kinetic_energy_and_motion": "O 90%"}, {"frequency_cm-1": 456, "symmetry": "B2", "area_percent_of_strongest": 1, "kinetic_energy_and_motion": "O 97%"}, {"frequency_cm-1": 487, "symmetry": "B1", "area_percent_of_strongest": "<1", "kinetic_energy_and_motion": "O 99%; stretches Nb–O"}, {"frequency_cm-1": 513, "symmetry": "B2", "area_percent_of_strongest": "<1", "kinetic_energy_and_motion": "O 96%"}, {"frequency_cm-1": 544, "symmetry": "A2", "area_percent_of_strongest": 2, "kinetic_energy_and_motion": "O 97%; stretches Nb–O"}, {"frequency_cm-1": 553, "symmetry": "A2", "area_percent_of_strongest": 2, "kinetic_energy_and_motion": "O 97%; stretches Nb–O"}, {"frequency_cm-1": 566, "symmetry": "B2", "area_percent_of_strongest": 29, "kinetic_energy_and_motion": "O 99%; stretches Nb–O"}, {"frequency_cm-1": 569, "symmetry": "B1", "area_percent_of_strongest": 2, "kinetic_energy_and_motion": "O 98%; stretches Nb–O"}, {"frequency_cm-1": 589, "symmetry": "A1", "area_percent_of_strongest": 72, "kinetic_energy_and_motion": "O 97%; stretches Nb–O"}, {"frequency_cm-1": 619, "symmetry": "B1", "area_percent_of_strongest": 7, "kinetic_energy_and_motion": "O 92%; stretches Nb–O"}, {"frequency_cm-1": 626, "symmetry": "B2", "area_percent_of_strongest": 3, "kinetic_energy_and_motion": "O 86%; stretches Nb–O"}, {"frequency_cm-1": 631, "symmetry": "A2", "area_percent_of_strongest": 2, "kinetic_energy_and_motion": "O 89%; stretches Nb–O"}, {"frequency_cm-1": 635, "symmetry": "B1", "area_percent_of_strongest": 2, "kinetic_energy_and_motion": "O 87%; stretches Nb–O"}, {"frequency_cm-1": 643, "symmetry": "A1", "area_percent_of_strongest": 3, "kinetic_energy_and_motion": "O 85%; stretches Nb–O"}, {"frequency_cm-1": 736, "symmetry": "B1", "area_percent_of_strongest": 6, "kinetic_energy_and_motion": "O 97%; stretches Nb–O"}, {"frequency_cm-1": 783, "symmetry": "A1", "area_percent_of_strongest": 42, "kinetic_energy_and_motion": "O 87%; stretches Nb–O"}, {"frequency_cm-1": 885, "symmetry": "B2", "area_percent_of_strongest": "<1", "kinetic_energy_and_motion": "O 99%; stretches Nb–O"}, {"frequency_cm-1": 885, "symmetry": "A2", "area_percent_of_strongest": "<1", "kinetic_energy_and_motion": "O 99%; stretches Nb–O"}], "optical_modes_by_where_symmetry_allows_them": {"Raman": "20A2", "Raman and infrared": "21A1 + 19B1 + 21B2"}, "mean_electronic_permittivity": 5.43}, "structure": {"cell": {"a": 24.981, "b": 5.573, "c": 5.591}, "sites": [["Sr", "4a", 0, 0.25, 0], ["Bi", "8b", 0.1998, 0.2188, 0.078], ["Nb", "8b", 0.0835, 0.2504, 0.4966], ["O", "4a", 0, 0.297, 0.4636], ["O", "8b", 0.0675, 0.0188, 0.7378], ["O", "8b", 0.0847, 0.4754, 0.1987], ["O", "8b", 0.1567, 0.1833, 0.4613], ["O", "8b", 0.2501, 0.479, 0.2829]], "relaxed_in": "r²SCAN", "starting_structure": "a calculated one from the Materials Project"}, "ground_state": {"method": "r²SCAN", "program": "dft", "energy_above_hull_meV_per_atom": 0, "magnetic_order": "none"}, "notes_on_the_results": {"notes": ["Its lines under 50 cm⁻¹ aren't counted among the strongest, in the shares or in the efficiencies. They lie close to the laser's own line, and their areas go nearly as the inverse square of an unsure frequency. As calculated, and in percent of the strongest line above 50 cm⁻¹, those areas are 18 at 39, 27 at 44, 3 at 46 and 22 at 50 cm⁻¹.", "The line at 589 cm⁻¹ is 72% as strong as the strongest, so the calculation's error could make them change places.", "In the vibration at 209 cm⁻¹, with the largest move of an atom taken as 0.1 Å, the first-order changes of length include −0.01 to +0.02 Å for Nb–O (1.88 to 2.12 Å long, and changing most at 2.12), −0.06 to +0.02 Å for Bi–O (2.16 to 2.57 Å long, and changing most at 2.23) and −0.02 to +0.01 Å for Sr–O (2.53 to 3.01 Å long, and changing most at 2.53).", "For the three strongest lines above 50 cm⁻¹, the sites with at least 15% of the kinetic energy are: O5 (51%) and Bi (32%) in the A1 line at 209 cm⁻¹; O3 (55%) and O2 (34%) in the A1 line at 589 cm⁻¹; O4 (43%), O5 (23%) and Nb (18%) in the B2 line at 207 cm⁻¹. An element's sites are numbered in the structure's order.", "With a least direct gap of only 2.82 eV in r²SCAN, the Raman strengths are rough, and in our test a gap of 1.2 eV gave ZnO the wrong strongest line. They grow fast as a gap narrows, so any error in the gap shows in them, and a laser of 2.33 eV that is near the real gap, or above it, gives other strengths, by resonance.", "A separate calculation of its harmonic spectrum, by frozen waves, found no imaginary mode at its own wavevectors.", "The remaining notes are on the crystal's structure and ground state.", "Without spin–orbit coupling, a wide gap in r²SCAN of an oxide of Bi is typically within about 10% of the measured edge of absorption."]}, "run_times": {"this_property": ["r²SCAN DFPT Γ-point phonons, permittivity and Born charges with their ground state (28 atoms, 48 k-points, further k-points of its own for the field's response): 3.0 min on 16 vCPUs (AMD EPYC).", "r²SCAN DFPT Raman tensors and χ⁽²⁾ with their ground state (28 atoms, 4×4×4 k-mesh, further k-points of its own for the field's response): 3.9 min on 16 vCPUs (AMD EPYC).", "Together these used 1.8 vCPU-hours."]}}